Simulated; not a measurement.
{"formula": "InSb4Te7", "space_group": "P-3m1", "property": "Mössbauer parameters", "of": {"nucleus": "121Sb"}, "method": {"name": "r²SCAN+rVV10", "program": "dft", "known_error": "In our tests its isomer shifts missed 16 measured ones by 0.5 mm/s on average, and its quadrupole couplings missed 83 measured ones of various elements, three of them Sb's, by 10% in the median."}, "notes": ["The parameters are for atoms at rest. Velocities are for the γ ray of 37.13 keV. The coupling is eQVzz, for the ground level's tabulated quadrupole moment Q of −543 mb (Stone, IAEA, INDC(NDS)-0833, 2021). A site's number counts its element's sites in the structure's order.", "The isomer shift is against InSb, from the density at the nucleus by a straight line that is fitted to the measured shifts of 16 sites. In our tests that line put InSb itself at +0.47 mm/s, and not at zero. How well it ranks similar crystals hasn't been tested.", "Spin–orbit coupling is left out, which can move the gradients at and beside In, Sb and Te. In our tests it moved some heavy elements' by next to nothing, and Bi's in Bi₂Se₃ by over half."], "caution": "Some of these results are doubtful; see the notes after them.", "structure": {"cell": {"a": 4.285, "c": 24.292}, "sites": [["In", "1a", 0, 0, 0], ["Sb", "2d", "1/3", "2/3", 0.1569], ["Sb", "2d", "1/3", "2/3", 0.4185], ["Te", "1b", 0, 0, 0.5], ["Te", "2c", 0, 0, 0.2271], ["Te", "2d", "1/3", "2/3", 0.6515], ["Te", "2d", "1/3", "2/3", 0.925]], "relaxed_in": "r²SCAN+rVV10", "starting_structure": "a calculated one from the Alexandria database"}, "values": {"sites": {"Sb1": {"isomer_shift_mm_per_s": -5.95, "quadrupole_coupling_mm_per_s": -0.14}, "Sb2": {"isomer_shift_mm_per_s": -6.08, "quadrupole_coupling_mm_per_s": -0.48, "Vzz_1e21_V_per_m2": 1.1, "asymmetry": 0, "Vzz_axis": "along c"}}, "mean_isomer_shift_mm_per_s": -6.01}, "ground_state": {"method": "r²SCAN+rVV10", "program": "dft", "energy_above_hull_meV_per_atom": 19, "magnetic_order": "none"}, "notes_on_the_results": {"notes": ["At Sb1, a coarser mesh of k-points changes the quadrupole coupling by 0.12 mm/s.", "So its gradient, in 10²¹ V/m², isn't given as a value: Vzz = +0.32 along c and η = 0.", "By Löwdin's projections, Sb1's valence shell holds 1.92 s and 2.78 p electrons, of which the p orbital along the axis of Vzz holds 0.92 electrons, and the two across it 0.93 each on average; Sb2's valence shell holds 1.92 s and 2.77 p electrons, of which the p orbital along the axis of Vzz holds 0.91 electrons, and the two across it 0.93 each on average. These counts move charge from anions to cations, so they compare only between sites with like neighbours, and to about 0.03 electron. In our tests an imbalance of under 0.2 electron followed the gradient poorly. In a few test crystals an s electron was worth about −19 mm/s of shift, and a p electron +1."]}, "run_times": {"this_property": ["r²SCAN+rVV10 single point with electric field gradients, 2 runs (12 atoms): 13 s (288 k-points) and 23 s (576 k-points) on 16 vCPUs (AMD EPYC).", "r²SCAN+rVV10 single point (12 atoms, 288 k-points): 18 s on 16 vCPUs (AMD EPYC).", "Together these used 14 vCPU-minutes."]}}